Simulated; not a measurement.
{"formula": "La6Ge2TeSe3", "space_group": "C2/m", "property": "Bader charges", "method": {"name": "r²SCAN+rVV10, with Bader's analysis of the density", "program": "our DFT code", "known_error": "In our tests on over 100 crystals, our DFT code's and VASP's mean charges of an element differed by 0.01 e in the median, and by about 0.3 e at most, in perchlorates, where our DFT code's match a calculation with all the electrons."}, "notes": ["A Bader charge is not an oxidation state: in a salt it's usually smaller, and in an alloy it also counts how the atoms share the space.", "Our own script averages the atoms' charges, and gives any maximum of the density on a bond between two like atoms of a non-metal or metalloid to those atoms.", "Electrons between the atoms, as in an electride, count as an atom's unless the density has a maximum there.", "The values leave out spin–orbit coupling."], "values": {"mean_charges_e": {"La": 1.57, "Ge": -1.9, "Te": -1.36, "Se": -1.43}, "mean_basin_volumes_Å3": {"La": 23.9, "Ge": 36.8, "Te": 40.4, "Se": 34.7}}, "structure": {"cell": {"a": 19.111, "b": 4.404, "c": 8.797, "beta": 102.56}, "sites": [["La", "4i", 0.1693, 0, 0.5782], ["La", "4i", 0.1721, 0, 0.0971], ["La", "4i", 0.4951, 0, 0.7345], ["Ge", "4i", 0.334, 0, 0.668], ["Te", "2a", 0, 0, 0], ["Se", "2c", 0, 0, 0.5], ["Se", "4i", 0.3364, 0, 0.1655]], "relaxed_in": "r²SCAN+rVV10", "starting_structure": "a calculated one from the Alexandria database"}, "ground_state": {"method": "r²SCAN+rVV10", "program": "our DFT code", "energy_above_hull_meV_per_atom": 28, "magnetic_order": "none"}, "run_times": {"this_property": ["Our DFT code, r²SCAN+rVV10 single point with Bader charges (12 atoms, 288 k-points): 41 s on 16 vCPUs (Intel Xeon)."]}}